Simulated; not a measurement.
{"formula": "Cs2Sr2SbP", "space_group": "P4mm", "property": "Bader charges", "method": {"name": "r²SCAN+rVV10, with Bader's analysis of the density", "program": "our DFT code", "known_error": "In our tests on over 100 crystals, our DFT code's and VASP's mean charges of an element differed by 0.01 e in the median, and by about 0.3 e at most, in perchlorates, where our DFT code's match a calculation with all the electrons."}, "notes": ["A Bader charge is not an oxidation state: in a salt it's usually smaller, and in an alloy it also counts how the atoms share the space.", "Our own script averages the atoms' charges, and gives any maximum of the density on a bond between two like atoms of a non-metal or metalloid to those atoms.", "The values leave out spin–orbit coupling.", "The remaining notes are on the crystal's structure and ground state.", "The gap in r²SCAN+rVV10 is typically 20 to 30% too narrow, by our tests."], "values": {"mean_charges_e": {"Cs": 0.68, "Sr": 1.35, "Sb": -2.0, "P": -2.07}, "mean_basin_volumes_Å3": {"Cs": 44.9, "Sr": 22.5, "Sb": 64.5, "P": 54.1}}, "structure": {"cell": {"a": 5.487, "c": 8.48}, "sites": [["Cs", "1a", 0, 0, 0], ["Cs", "1b", 0.5, 0.5, 0.2481], ["Sr", "2c", 0.5, 0, 0.6466], ["Sb", "1a", 0, 0, 0.4327], ["P", "1b", 0.5, 0.5, 0.8105]], "relaxed_in": "r²SCAN+rVV10", "starting_structure": "a calculated one from the Open Quantum Materials Database"}, "ground_state": {"method": "r²SCAN+rVV10", "program": "our DFT code", "energy_above_hull_meV_per_atom": 20, "magnetic_order": "none"}, "run_times": {"this_property": ["Our DFT code, r²SCAN+rVV10 single point with Bader charges (6 atoms, 150 k-points): 23 s on 4 vCPUs (Intel Xeon)."]}}